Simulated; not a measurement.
{"formula": "V4WCr3", "space_group": "Pmmm", "property": "relaxed structure and formation energy", "method": {"name": "r²SCAN", "program": "dft", "known_error": "On magnetic metals in our tests, it missed measured formation enthalpies by 0.08 eV per atom and volumes by 2% on average. Its competing phases and elements may have used any of our builds. Put on one zero, their energies agreed within 0.13 meV per atom in nine of ten, but about one magnetic run in fifty ended in another state."}, "notes": ["A learned potential took the relaxation's first steps, and DFT finished it. No distortion of lower symmetry was looked for, except any that an order of spins or orbitals brings, so the crystal may be unstable against one.", "The values with spin–orbit coupling rest on a further run, with no atom moved and the spins started along c. All the others leave it out.", "The hull is built from a list of measured and predicted phases of these elements, in the same method. Most of those were relaxed by a learned potential and then loosely by DFT, which in a few left the potential's cell as it was.", "In our tests the cohesive energies of 22 transition metals missed by 0.4 eV per atom on average, and a compound carries its elements' errors in proportion.", "The states at the Fermi level are averaged over about 0.1 eV.", "A label such as V1 counts that element's sites, in the structure's order.", "The formation energy is relative to bcc V, bcc W and antiferromagnetic bcc Cr.", "Our list of phases has no other structure of this formula, so none was compared.", "r²SCAN puts the magnetic metals Cr, Fe and Co too low in energy beside many of their compounds, so one that has been made can seem unstable, most of all where that element is among its competing phases. In our tests, the formation energies of CoSb, Co₂P, Zr₂Co, HfCo₂, FeGe, FeSi and Cr₃Si lay about 0.1 to 0.2 eV per atom above measured ones, but those of Pt's alloys with Cr or Fe (CrPt₃, FePt, FePt₃ and Fe₃Pt) lay about as far below.", "r²SCAN can give a metal moments that are too large, or that the real one lacks, and can choose the wrong order."], "values": {"formation_energy_eV_per_atom": 0.03, "energy_above_hull_meV_per_atom": 56, "cohesive_energy_eV_per_atom": 4.61, "band_gap_eV": 0.0, "states_at_fermi_level_per_eV_per_atom": 0.89, "unenhanced_sommerfeld_coefficient_mJ_per_K2_per_mol_of_atoms": 2.1, "density_g_per_cm3": 8.58, "volume_Å3_per_atom": 13.15, "magnetic_order": "ferrimagnetic", "kind_of_order_is_decided_in_this_method": true, "net_moment_μB_per_formula_unit": 1.6, "formation_energy_with_spin_orbit_eV_per_atom": 0.033, "band_gap_with_spin_orbit_eV": 0.0, "states_at_fermi_level_with_spin_orbit_per_eV_per_atom": 0.9, "dimensions_of_bonding": 3, "is_polar": false, "nearest_neighbours_Å": {"V–Cr": 2.51, "V–W": 2.57}, "neighbours": {"V1": "4 W at 2.57 Å, 4 Cr at 2.62 Å and 6 V (2 at 2.97 and 4 at 3.04 Å)", "V2": "8 Cr (4 at 2.53 and 4 at 2.57 Å) and 6 V (4 at 2.91 and 2 at 2.97 Å)", "V3": "6 Cr (2 at 2.51 and 4 at 2.57 Å), 2 W at 2.65 Å and 6 V (2 at 2.91, 2 at 2.97 and 2 at 3.04 Å)", "W": "8 V (4 at 2.57 and 4 at 2.65 Å), 2 W at 2.97 Å and 4 Cr at 3.01 Å", "Cr1": "8 V (4 at 2.51 and 4 at 2.57 Å) and 6 Cr (4 at 2.94 and 2 at 2.97 Å)", "Cr2": "8 V (2 at 2.53, 4 at 2.57 and 2 at 2.62 Å), 4 Cr (2 at 2.94 and 2 at 2.97 Å) and 2 W at 3.01 Å"}, "lowest_mixture_of_other_formulas": [{"formula": "Cr", "share_of_atoms": 0.375}, {"formula": "V9W", "space_group": "P2_1/m", "share_of_atoms": 0.357, "formation_energy_eV_per_atom": -0.027, "structure_is_by_analogy": true}, {"formula": "V2W", "space_group": "P-3m1", "share_of_atoms": 0.268, "formation_energy_eV_per_atom": -0.06, "structure_is_from": "Alexandria"}], "energy_above_that_mixture_meV_per_atom": 56}, "structure": {"cell": {"a": 2.972, "b": 4.202, "c": 8.424}, "sites": [["V", "1a", 0, 0, 0], ["V", "1c", 0, 0, 0.5], ["V", "2r", 0, 0.5, 0.2604], ["W", "1f", 0.5, 0.5, 0], ["Cr", "1h", 0.5, 0.5, 0.5], ["Cr", "2s", 0.5, 0, 0.2565]], "relaxed_in": "r²SCAN", "before_relaxation": {"source": "a calculated one from the Alexandria database", "space_group": "Pmmm", "cell": {"a": 2.973, "b": 4.226, "c": 8.295}, "sites": [["V", "1a", 0, 0, 0], ["V", "1c", 0, 0, 0.5], ["V", "2r", 0, 0.5, 0.262], ["W", "1f", 0.5, 0.5, 0], ["Cr", "1h", 0.5, 0.5, 0.5], ["Cr", "2s", 0.5, 0, 0.2561]]}}, "run_times": {"relaxation_and_ground_state": ["The learned potential PET-OMat, first guess at the structure, which DFT may not use (8 atoms): 7 s on 4 vCPUs (AMD EPYC).", "r²SCAN single point, 3 runs (8 atoms, spin-polarised): from 31 s (80 k-points) to 60 s (252 k-points, light settings) on 4 vCPUs (AMD EPYC), summing to 2.3 min.", "r²SCAN single point, 2 runs (16 atoms, 144 k-points, spin-polarised, light settings): 54 s to 2.2 min each on 16 vCPUs (AMD EPYC).", "r²SCAN relaxation, 10 runs (spin-polarised): from 18 s (8 atoms, 378 k-points, 7 steps) to 77 s (16 atoms, 216 k-points, 8 steps) on 16 vCPUs (AMD EPYC), summing to 7.4 min.", "r²SCAN single point, 46 runs (8 atoms, light settings): from 7 s (288 k-points) to 4.5 min (288 k-points, spin-polarised) on 4 vCPUs (AMD EPYC), summing to 32 min.", "r²SCAN single point, 17 runs (spin-polarised): from 12 s (16 atoms, 144 k-points, light settings) to 1.8 min (16 atoms, 189 k-points, light settings) on 16 vCPUs (AMD EPYC), summing to 7.4 min.", "r²SCAN single point with band energies (8 atoms, 840 k-points, bands at 366 k-points, spin-polarised): 21 s on 16 vCPUs (AMD EPYC).", "r²SCAN single point with density of states (8 atoms, 216 k-points, 1,728-point k-mesh for the density of states, spin-polarised): 16 s on 16 vCPUs (AMD EPYC).", "r²SCAN+SOC single point with density of states (8 atoms, 216 k-points, 1,728-point k-mesh for the density of states): 40 s on 16 vCPUs (AMD EPYC).", "Together these used 7.4 vCPU-hours."]}}